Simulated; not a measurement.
{"formula": "Sm2O3", "space_group": "P-3m1", "property": "band gap", "method": {"name": "HSE06, without phonons or spin–orbit coupling", "program": "our DFT code", "known_error": "In our tests on crystals other than halides to which it gave 4 to 6 eV, HSE06 missed 14 measured band gaps by 0.4 eV on average, nearly always too narrow, and 28 edges of absorption by as much, either way."}, "notes": ["Real 4f levels can lie within the gap, and absorb light below it.", "The remaining notes are on the crystal's structure and ground state.", "A real form can lie above another if it is made at high pressure or temperature. DFT can also misrank two forms, as r²SCAN puts rutile above anatase, and hcp Co above bcc.", "Sm is calculated as trivalent, with its 4f electrons held in the core, so their moment and levels are left out. Its PAW file is pslibrary's, regenerated with an added f projector that was set by agreement with VASP.", "Sm's empty 4f level may really lie below the conduction band, and narrow the gap."], "caution": "The crystal's structure or ground state is in some doubt; see the notes after the results.", "structure": {"cell": {"a": 3.777, "c": 5.941}, "sites": [["Sm", "2d", "1/3", "2/3", 0.2483], ["O", "1a", 0, 0, 0], ["O", "2d", "1/3", "2/3", 0.6456]], "relaxed_in": "r²SCAN", "starting_structure": "a calculated one from the Materials Project"}, "values": {"band_gap_eV": 5.42, "gap_type": "indirect", "valence_top_at": "Γ", "conduction_bottom_at": "K", "least_direct_gap_eV": 5.91, "least_direct_gap_at": "K"}, "measured": ["Measured on Sm2O3 (phase not stated): band gap 5.0 eV.", "Measured on Sm2O3 (cubic, Ia-3): band gap 5.0 eV.", "Measured on Sm2O3 (cubic bixbyite, Ia-3): band gap 4.81 eV (powder, diffuse reflectance)."], "ground_state": {"method": "r²SCAN", "program": "our DFT code", "energy_above_hull_meV_per_atom": 18, "band_gap_eV": 4.39, "magnetic_order_without_4f_moments": "none"}, "notes_on_the_results": {"notes": ["The remaining notes are on the crystal's structure and ground state.", "The crystal lies 18 meV per atom above another structure of this formula, a measured one (COD 1537836) in space group Ia-3."]}, "run_times": {"this_property": ["Our DFT code, HSE06 single point with band energies (5 atoms, 100 k-points, bands at 5 k-points): 28 s on 16 vCPUs (AMD EPYC)."]}}